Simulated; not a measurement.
{"material": "amorphous BTbO₃ on GaAs", "family": "amorphous insulators on silicon, germanium and other cubic channels", "design": {"channel": "GaAs", "host": "B", "guest": "Tb", "share": 0.5, "nitrogen": 0}, "what": "one cell of amorphous BTbO₃", "formula": "Tb22B22O66", "method": "Quenched from the melt with the learned potential PET-MAD, which also gave the vibrations, and relaxed with its cell in r²SCAN (our DFT code). The gap with vibrations is from one snapshot, so its difference from the gap at rest is noisy. A gap is at Γ. It passes over one filled level for every 20 anions, and up to as many empty ones that are spread over fewer than ten atoms. The optical permittivity is from r²SCAN in VASP.", "check_against_measurements": {"summary": "This method failed its check, against internal photoemission from one group on 12 channels and photoemission from seven groups on silicon. Between channels, a change in the insulator's conduction edge over the channel's valence edge was 0.68 eV off (root mean square), where 0.5 was allowed and predicting no change gives 0.70. A change of insulator was 0.69 eV off for electrons, against 0.64, and 0.87 for holes, against 0.92. Without silica, both were about twice as far off as predicting no change. Against internal photoemission, the conduction edges of insulators other than silica lay 0.5 eV too low on silicon, on average, and 0.5 eV too high on germanium. Barriers for holes were 0.7 eV too high on average, and Al₂O₃'s and HfO₂'s on silicon 0.9 to 2.3 eV too high. Nine of the alloy channels weren't compared, SiGe among them. The channel's gap, which the barrier for electrons subtracts, is unchecked, as are the density, the permittivity and the bonds.", "properties": {}}, "known_limit": "Where our DFT code holds a lanthanide's 4f shell in the core, it uses pslibrary's PAW files with an added f projector. That projector was set by agreement with VASP, so a repeat in VASP isn't wholly independent.", "caveats": ["The learned potential treated Tb as Y. DFT has Tb with its 4f shell in the core, so the edges leave out any 4f levels.", "By our own rule, a cell is partly crystallised if its cations' strongest Bragg peak is over half a perfect crystal's. Glassy ones have 0.15 to 0.4 of it, and some lie between.", "The hybrid's gaps of these glasses can miss those of real films by about 2 eV either way. Silica's is 9.9 eV against a measured 8.9 (Afanas'ev and Stesmans, 2000)."], "quench_ps": 13.8, "partly_crystallised": false, "density_g_cm3": 5.258, "optical_permittivity_zz": 2.941, "gap_ev": {"r2scan": 4.594, "hse06": 5.647, "dielectric_dependent_pbe0": 7.221, "dielectric_dependent_pbe0_with_vibrations": 7.178}, "cations": {"B": {"anions_around": 3.091, "median_bond_angstrom": 1.377}, "Tb": {"anions_around": 7.045, "median_bond_angstrom": 2.337}}, "largest_force_left_ev_angstrom": 0.044, "structure_from_learned_potential": {"lattice_angstrom": [[11.482, 0.0, 0.0], [0.0, 11.482, 0.0], [0.0, 0.0, 11.482]], "sites_fractional": [["B", 0.3601, 0.0631, 0.4188], ["O", 0.4637, 0.0937, 0.085], ["O", 0.4514, 0.3965, 0.1753], ["B", 0.8986, 0.1328, 0.6093], ["O", 0.1052, 0.4722, 0.4352], ["O", 0.7928, 0.0701, 0.6207], ["O", 0.7675, 0.4122, 0.8198], ["Tb", 0.5396, 0.8881, 0.584], ["O", 0.3963, 0.9499, 0.4307], ["O", 0.3672, 0.8601, 0.6741], ["O", 0.1011, 0.3928, 0.7279], ["O", 0.9852, 0.7135, 0.5258], ["O", 0.3573, 0.1137, 0.3094], ["O", 0.4265, 0.3617, 0.9183], ["Tb", 0.2961, 0.7967, 0.3575], ["B", 0.1239, 0.3585, 0.4035], ["Tb", 0.7216, 0.5313, 0.9701], ["O", 0.7114, 0.9182, 0.4981], ["B", 0.5238, 0.7295, 0.3424], ["Tb", 0.9903, 0.4108, 0.5836], ["O", 0.8033, 0.0556, 0.8933], ["B", 0.9014, 0.5051, 0.1361], ["B", 0.7841, 0.5089, 0.4347], ["O", 0.2947, 0.6083, 0.7939], ["Tb", 0.3674, 0.6689, 0.6333], ["O", 0.8659, 0.569, 0.6236], ["O", 0.557, 0.7534, 0.9018], ["O", 0.2467, 0.1737, 0.0721], ["O", 0.0877, 0.3171, 0.0876], ["Tb", 0.1504, 0.7192, 0.0963], ["Tb", 0.0212, 0.6138, 0.3321], ["O", 0.3023, 0.7031, 0.979], ["O", 0.5555, 0.2144, 0.4268], ["O", 0.3663, 0.3721, 0.4451], ["B", 0.2542, 0.6206, 0.9059], ["B", 0.0742, 0.3664, 0.1959], ["O", 0.6164, 0.0488, 0.2139], ["Tb", 0.2901, 0.411, 0.8003], ["O", 0.439, 0.6703, 0.2712], ["O", 0.644, 0.3151, 0.6373], ["O", 0.8393, 0.9428, 0.1187], ["Tb", 0.7476, 0.9256, 0.2946], ["B", 0.5933, 0.6985, 0.8043], ["O", 0.107, 0.2759, 0.4846], ["O", 0.6343, 0.3779, 0.08], ["B", 0.8918, 0.6437, 0.5344], ["B", 0.1761, 0.2539, 0.0278], ["Tb", 0.2406, 0.0281, 0.1908], ["Tb", 0.182, 0.1598, 0.6244], ["O", 0.3239, 0.5698, 0.4748], ["B", 0.047, 0.9017, 0.2898], ["O", 0.4034, 0.4585, 0.6319], ["O", 0.1939, 0.5961, 0.2347], ["Tb", 0.7266, 0.277, 0.4556], ["B", 0.575, 0.0466, 0.753], ["B", 0.711, 0.3858, 0.1793], ["O", 0.9237, 0.2186, 0.8848], ["B", 0.3629, 0.4644, 0.5179], ["O", 0.1693, 0.5469, 0.9459], ["O", 0.0454, 0.9619, 0.1729], ["O", 0.3041, 0.8506, 0.1667], ["O", 0.5478, 0.6973, 0.6915], ["O", 0.0917, 0.7821, 0.2789], ["O", 0.9986, 0.0756, 0.5952], ["O", 0.1476, 0.9583, 0.3569], ["O", 0.9306, 0.6321, 0.155], ["O", 0.7874, 0.7139, 0.0213], ["O", 0.8842, 0.2508, 0.6213], ["O", 0.9767, 0.0625, 0.0128], ["O", 0.8634, 0.4205, 0.4266], ["O", 0.5332, 0.5556, 0.0569], ["O", 0.9878, 0.4452, 0.2131], ["Tb", 0.4645, 0.2476, 0.5872], ["O", 0.5328, 0.0711, 0.6433], ["Tb", 0.3357, 0.4974, 0.2921], ["Tb", 0.7443, 0.2293, 0.7836], ["Tb", 0.4655, 0.7449, 0.076], ["O", 0.8322, 0.624, 0.427], ["O", 0.1833, 0.283, 0.9149], ["Tb", 0.5162, 0.2141, 0.2485], ["Tb", 0.7144, 0.8873, 0.9431], ["O", 0.6986, 0.3067, 0.2621], ["O", 0.6919, 0.6313, 0.8119], ["O", 0.6134, 0.7826, 0.2889], ["O", 0.4871, 0.7435, 0.4566], ["O", 0.6212, 0.9391, 0.7717], ["O", 0.3248, 0.229, 0.7308], ["O", 0.9045, 0.4806, 0.0167], ["B", 0.9012, 0.1101, 0.9311], ["B", 0.5499, 0.018, 0.1197], ["O", 0.5721, 0.1364, 0.8344], ["O", 0.2232, 0.7951, 0.5446], ["Tb", 0.6795, 0.5039, 0.6676], ["O", 0.7813, 0.0914, 0.4153], ["B", 0.7591, 0.0253, 0.5106], ["O", 0.3245, 0.1272, 0.5121], ["B", 0.5271, 0.445, 0.0971], ["B", 0.2629, 0.8814, 0.6244], ["Tb", 0.0464, 0.8994, 0.5176], ["B", 0.9002, 0.7109, 0.0585], ["O", 0.1496, 0.3347, 0.2845], ["O", 0.5696, 0.9143, 0.0632], ["O", 0.1867, 0.9679, 0.6489], ["O", 0.6743, 0.489, 0.4692], ["B", 0.9482, 0.9838, 0.1005], ["O", 0.9402, 0.9062, 0.353], ["O", 0.7817, 0.4828, 0.1793], ["Tb", 0.3997, 0.1874, 0.9171], ["Tb", 0.0173, 0.3872, 0.9003], ["O", 0.9883, 0.7703, 0.0117]]}, "structure_after_r2scan": {"lattice_angstrom": [[11.066, -0.075, -0.051], [-0.075, 11.848, 0.143], [-0.051, 0.143, 11.539]], "sites_fractional": [["B", 0.3597, 0.0622, 0.4204], ["O", 0.4456, 0.0713, 0.0751], ["O", 0.4411, 0.3956, 0.1823], ["B", 0.896, 0.1295, 0.6077], ["O", 0.0954, 0.4789, 0.4511], ["O", 0.7755, 0.0999, 0.5833], ["O", 0.7797, 0.4141, 0.815], ["Tb", 0.5489, 0.8962, 0.588], ["O", 0.4014, 0.9557, 0.444], ["O", 0.3668, 0.8606, 0.6764], ["O", 0.1016, 0.4151, 0.7394], ["O", 0.965, 0.715, 0.5198], ["O", 0.3604, 0.1012, 0.3066], ["O", 0.4422, 0.3512, 0.9127], ["Tb", 0.3056, 0.8072, 0.3612], ["B", 0.1155, 0.3704, 0.418], ["Tb", 0.7093, 0.5257, 0.9662], ["O", 0.7233, 0.9249, 0.4855], ["B", 0.5279, 0.7304, 0.3419], ["Tb", 0.9766, 0.4122, 0.6026], ["O", 0.8271, 0.0551, 0.8814], ["B", 0.8968, 0.5096, 0.1396], ["B", 0.7631, 0.502, 0.4369], ["O", 0.3138, 0.6123, 0.8018], ["Tb", 0.375, 0.6761, 0.6363], ["O", 0.8452, 0.5719, 0.6234], ["O", 0.5741, 0.753, 0.9013], ["O", 0.2634, 0.1996, 0.0958], ["O", 0.104, 0.3419, 0.0998], ["Tb", 0.1558, 0.7255, 0.1051], ["Tb", 0.0133, 0.6139, 0.3369], ["O", 0.3099, 0.696, 0.9886], ["O", 0.5444, 0.2147, 0.4185], ["O", 0.3579, 0.3782, 0.4634], ["B", 0.268, 0.6155, 0.9129], ["B", 0.0789, 0.3829, 0.2073], ["O", 0.6191, 0.0584, 0.1934], ["Tb", 0.2978, 0.4184, 0.8029], ["O", 0.4392, 0.6674, 0.2799], ["O", 0.6515, 0.3041, 0.6348], ["O", 0.849, 0.934, 0.1018], ["Tb", 0.7483, 0.9288, 0.2745], ["B", 0.5747, 0.6879, 0.8064], ["O", 0.0922, 0.286, 0.4953], ["O", 0.6264, 0.3783, 0.0839], ["B", 0.8719, 0.6407, 0.5303], ["B", 0.1909, 0.2749, 0.0449], ["Tb", 0.2534, 0.0266, 0.1729], ["Tb", 0.1699, 0.1537, 0.6182], ["O", 0.3327, 0.5721, 0.4852], ["B", 0.058, 0.8929, 0.2821], ["O", 0.4282, 0.4645, 0.6386], ["O", 0.1859, 0.589, 0.2331], ["Tb", 0.726, 0.2638, 0.4495], ["B", 0.5754, 0.0516, 0.7541], ["B", 0.7083, 0.3872, 0.1816], ["O", 0.9244, 0.2272, 0.9173], ["B", 0.3723, 0.4699, 0.5292], ["O", 0.1862, 0.534, 0.9453], ["O", 0.063, 0.9311, 0.1551], ["O", 0.3177, 0.8483, 0.1669], ["O", 0.5635, 0.723, 0.6905], ["O", 0.102, 0.7761, 0.2928], ["O", 0.9846, 0.0599, 0.5802], ["O", 0.1552, 0.9566, 0.344], ["O", 0.928, 0.6344, 0.1522], ["O", 0.7871, 0.703, 0.0026], ["O", 0.9114, 0.2326, 0.6574], ["O", 0.9975, 0.0591, 0.0141], ["O", 0.847, 0.4172, 0.4423], ["O", 0.5274, 0.5544, 0.0695], ["O", 0.9816, 0.45, 0.2212], ["Tb", 0.4596, 0.2466, 0.5863], ["O", 0.5215, 0.0729, 0.6484], ["Tb", 0.3342, 0.5002, 0.3025], ["Tb", 0.7521, 0.2319, 0.7936], ["Tb", 0.4796, 0.7433, 0.0869], ["O", 0.8153, 0.6133, 0.4228], ["O", 0.1927, 0.2896, 0.928], ["Tb", 0.5091, 0.2127, 0.2367], ["Tb", 0.7265, 0.8873, 0.9334], ["O", 0.7021, 0.3037, 0.2591], ["O", 0.5936, 0.5734, 0.8187], ["O", 0.6126, 0.7839, 0.275], ["O", 0.4967, 0.7539, 0.4543], ["O", 0.6322, 0.9506, 0.7689], ["O", 0.3122, 0.2324, 0.7279], ["O", 0.9013, 0.4846, 0.0222], ["B", 0.9157, 0.1133, 0.9375], ["B", 0.5486, 0.014, 0.1074], ["O", 0.574, 0.1348, 0.8371], ["O", 0.2216, 0.7947, 0.5438], ["Tb", 0.6575, 0.4869, 0.6646], ["O", 0.7826, 0.0903, 0.3817], ["B", 0.7615, 0.0331, 0.4819], ["O", 0.3158, 0.1302, 0.5038], ["B", 0.5191, 0.446, 0.1062], ["B", 0.2609, 0.8804, 0.6216], ["Tb", 0.0385, 0.8917, 0.5068], ["B", 0.9024, 0.702, 0.0465], ["O", 0.1504, 0.3517, 0.3015], ["O", 0.5819, 0.914, 0.059], ["O", 0.182, 0.9646, 0.6374], ["O", 0.6473, 0.4838, 0.4632], ["B", 0.964, 0.971, 0.0887], ["O", 0.9428, 0.9036, 0.3336], ["O", 0.7728, 0.4872, 0.1824], ["Tb", 0.3907, 0.187, 0.9116], ["Tb", 0.0205, 0.3956, 0.9111], ["O", 0.9945, 0.759, 0.9985]]}, "run_times": ["r²SCAN and HSE06 on the channel's crystal in our DFT code (8 atoms): 46 s on 16 vCPUs (Intel Xeon).", "melt, quench and vibrations of the glass with PET-MAD, 6 runs (110 atoms): 1,417 to 1,731 s each on 4 vCPUs (Intel Xeon).", "r²SCAN relaxation of the glass in our DFT code, 6 runs (110 atoms): 133 to 554 s each on 16 vCPUs (AMD EPYC, Intel Xeon).", "levels of the glass in our DFT code, once with HSE06 and twice with dielectric-dependent PBE0, 6 runs (110 atoms): 217 to 412 s each on 16 vCPUs (AMD EPYC).", "melt and quench of the insulator on the channel with PET-MAD, 10 runs (240 atoms): 623 to 1,440 s each on 16 vCPUs (AMD EPYC, Intel Xeon).", "r²SCAN relaxation of the stack in our DFT code, 10 runs (240 atoms): 239 to 449 s each on 16 vCPUs (AMD EPYC)."]}